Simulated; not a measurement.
{"formula": "HfPd8Ga2", "space_group": "C2/m", "property": "optical response and colour of a metal", "method": {"name": "r²SCAN", "program": "dft", "known_error": "In our tests on 21 metals, its reflectance near 633 nm missed the measured one by 4 percentage points in the median, but by 19 to 28 in copper, TiN and AuAl₂, and in an earlier test by 38 in VN."}, "notes": ["The spectrum is that of independent particles, without local fields or spin–orbit coupling. The free electrons' damping isn't calculated, but taken as 0.1 eV. The transitions between bands are smeared by 0.1 eV, and their lifetimes, which would smooth peaks and dips, are left out.", "A reflectance is a flat surface's at normal incidence, and the colour is that of its mirror reflection in daylight. They and ε are means over polarisations. The film is free-standing and has that mean ε, and the sunlight is AM1.5G. The sphere is far smaller than the wavelength, and a value for a range is a mean over photon energy.", "The lowest plasmon is taken as the first energy at which ε₁ rises through zero with an ε₂ under 2, or under 5 if that zero is sharp."], "values": {"unscreened_plasma_energy_of_free_electrons_eV": 3.88, "least_unscreened_plasma_energy_over_polarisations_eV": 3.47, "polarisation_of_plasmon_and_onset": "in the direction in which the crystal conducts best", "lowest_plasmon_eV": null, "interband_onset_eV": null, "reflectance_percent": {"450 nm": 53, "550 nm": 54, "633 nm": 54, "650 nm": 55}, "permittivity_at_633_nm": {"ε1": -1.4, "ε2": 19}, "interband_ε2": {"0.5 eV": 87, "0.75 eV": 54, "1 eV": 40, "1.25 eV": 30, "1.5 eV": 23, "2 eV": 19, "3 eV": 14, "5 eV": 7.4}, "plasmonic_quality_−ε1/ε2_at_633_nm": 0.07, "colour_CIELAB": {"L*": 78, "a*": 0, "b*": 1, "C*": 1}, "sunlight_absorbed_by_an_opaque_piece_percent": 40, "daylight_through_a_10_nm_film_percent": 24, "width_of_hyperbolic_range_eV": 0.0, "absorption_of_a_small_sphere_in_water_um2_per_um3": {"400 to 700 nm": 15, "700 to 1350 nm": 5.3}, "mean_interband_ε2_from_800_to_2500_nm": 43}, "structure": {"cell": {"a": 13.845, "b": 4.087, "c": 6.4, "beta": 112.38}, "sites": [["Hf", "2a", 0, 0, 0], ["Pd", "4i", 0.1074, 0, 0.4658], ["Pd", "4i", 0.1785, 0, 0.9309], ["Pd", "4i", 0.3463, 0, 0.781], ["Pd", "4i", 0.462, 0, 0.2692], ["Ga", "4i", 0.2888, 0, 0.3393]], "relaxed_in": "r²SCAN", "starting_structure": "a calculated one from the Alexandria database"}, "ground_state": {"method": "r²SCAN", "program": "dft", "energy_above_hull_meV_per_atom": 77, "magnetic_order": "none"}, "notes_on_the_results": {"notes": ["The free electrons' plasma energy is 3.88 eV (4.2 along b, 3.9 at 51° from a and 3.5 at 29° from c). The plasmon is given for light polarised in the direction in which the crystal conducts best. That polarisation's ε₁ first rises through zero at 2.05 eV, but with an ε₂ of 18 that is too damped to count as a plasmon. That polarisation has no plasmon up to 24 eV.", "For light polarised in the direction in which the crystal conducts best, the ε₂ of the transitions between bands is already over 1 at 0.3 eV, the lowest energy that is looked at, so no onset is given.", "At 633 nm, by axis, ε is −4.7 + 22i at 35° from a, −0.59 + 18i along b and 0.95 + 19i at 12° from c. Depending on the polarisation, the reflectance runs from 52 to 59%, a contrast of 7 points.", "The absorption of a small sphere of it in water has no strong, clear peak between 0.5 and 5 eV, but rises to 66 μm² per μm³ by 5 eV. The sphere's plasmon needs ε₁ near −3.5 and a small ε₂.", "From 1.89 eV to 3.02 eV, ε₁ is negative for one polarisation and positive for another. But to count as hyperbolic it has to be larger in size than ε₂ in both, and no such range is 0.05 eV wide. Within that stretch it comes nearest at 2.04 eV, where ε is −4.8 + 21i at 34° from a and 1.3 + 19i at 12° from c."]}, "run_times": {"this_property": ["r²SCAN single point with independent-particle optics (11 atoms, 384 k-points, 197 bands, k·p interpolation between the k-points): 43 s on 16 vCPUs (AMD EPYC)."]}}